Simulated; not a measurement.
{"reaction": "Zn(NEtMe)2 → Zn(NEtMe) + NEtMe", "what": "Loss of NEtMe from bis(ethylmethylamido)zinc as a radical, in the gas", "ligands": {"NEtMe": "ethylmethylamido"}, "about": "Each species is calculated as one uncharged molecule in vacuum, in its lowest form found, whatever its form in a real solid, liquid or vapour. Molecules are chosen to fill series, and some have never been made.", "series": ["Loss of NEtMe from M(NEtMe)2 as a radical, in the gas", "Loss of X from Zn(NEtMe)X as a radical, in the gas", "Loss of X from ZnX2 as a radical, in the gas", "Loss of NEtMe from Zn(NEtMe)Z as a radical, in the gas"], "method": {"program": "The DFT code, in Gaussian basis sets, with all electrons and scalar relativity (X2C).", "structures": "Shapes, conformers and spins were searched with the learned potential OrbMol-v2. The lowest few of each spin were then relaxed in PBE0-D3(BJ), which also gave the harmonic vibrations. That used x2c-TZVPPall on C and H, and the energies' basis on other atoms.", "energies": "Single points on those structures, each with a search for lower electronic states, in x2c-TZVPPall (quadruple zeta from K on) with added diffuse functions, and with no counterpoise correction. Open shells are unrestricted, and so is a singlet where that lowers it. Each species has the spin that is lowest in ωB97M-V, which is the main method. ωB97M(2) is a double hybrid.", "CCSD(T)": "On restricted Hartree–Fock orbitals, in x2c-TZVPPall, plus MP2's change on going to x2c-QZVPPall with added diffuse functions. Hf to Hg instead have cc-pwCVTZ-PP and cc-pwCVQZ-PP, with core potentials. The valence is correlated, with any shells just under it, and the rest is frozen. It isn't extrapolated to a complete basis.", "thermal_terms": "An ideal gas at 1 bar, of rigid rotors with PBE0-D3(BJ)'s unscaled harmonic vibrations. The entropy of modes under about 100 cm⁻¹ is damped by Grimme's formula. Only one conformer counts, so entropies and free energies of floppy molecules are rough. All the methods share these terms, and the spin–orbit shift.", "charges_and_bond_orders": "Intrinsic charges and spin populations come from the DFT code's own form of intrinsic atomic orbitals, and bond orders are Wiberg–Mayer indices in similar orbitals.", "spin_orbit_coupling": "Only degenerate radicals' first-order lowering is counted, from their PBE0 orbitals, or for a free atom from the DFT code's built-in PBE atom."}, "check_against_measurements": "This reaction counts as unchecked, as the check had too few cases like it. On 36 measured main-group bond enthalpies (nearly all to H, halogens or alkyls, and none of them to Ga or In), ωB97M-V is off by a mean of 10 kJ/mol (3.1%), and passes the marks that were set beforehand.", "check_of_the_search": "Of 139 random reactions that were searched again, with 2.5 times the effort and other random starts, 0 of 263 species and 2 of 32 saddles came out over 4 kJ/mol lower. The largest fall in a barrier was 41 kJ/mol (13%). The reaction enthalpies moved by a mean of 0.1 kJ/mol (0.04%). That leaves out 1 whose repeat hadn't ended.", "products_less_reactants": {"enthalpy_at_298_K_kJ_per_mol": {"ωB97M-V": 296.9, "PBE0-D3(BJ)": 280.1, "r²SCAN-D4": 272.0, "ωB97M(2)": 306.3, "CCSD(T)": 317.5}, "agreement": "The 5 values agree on its sign. They span 45 kJ/mol, or 15% of ωB97M-V's.", "its_parts_kJ_per_mol": {"ωB97M-V electronic energy": 308.7, "spin–orbit shift": 0.0, "PBE0-D3(BJ) zero-point energy": -12.3, "heating to 298 K": 0.5}, "PBE0-D3(BJ)_entropy_at_298_K_J_per_mol_K": 196, "ωB97M-V_Gibbs_energy_at_1_bar_kJ_per_mol": {"298 K": 238, "500 K": 196, "700 K": 154}, "D3(BJ)_dispersion's_part_of_PBE0's_value_kJ_per_mol": 12.1}, "the_broken_bond_in_PBE0-D3(BJ)": {"ligand": "NEtMe", "distances_Å": {"Zn–N": 1.795}, "bond_order": 0.53, "relaxed_force_constant_N_per_m": 357, "ligand's_intrinsic_charge_e": -0.67, "ligand's_Bader_charge_e": -0.53, "electronic_energy_to_part_the_unrelaxed_fragments_kJ_per_mol": 298, "their_relaxation_afterwards_kJ_per_mol": {"the rest": -5, "the ligand": -1}}, "ceilings_on_the_rate": {"method": "A rough ceiling, as no path was searched: the equilibrium constant, times the rate at which the two products would rejoin if every collision of hard spheres 5 Å across did so, and at most kT/h. A barrier to rejoining, a change of spin or the need to line up makes the real rate lower, perhaps by powers of ten. It's the forward rate alone, in the high-pressure limit, so a small molecule at a reactor's pressure can be far slower, and a surface far faster. The rates aren't checked against measurements, and an error of 10 kJ/mol changes one 8-fold at 300 °C. The methods share their entropies, whose error can be tenfold too, and isn't in the spread.", "200 °C": {"log10_of_the_rate_per_s": {"ωB97M-V": -12.5, "PBE0-D3(BJ)": -10.6, "r²SCAN-D4": -9.7, "ωB97M(2)": -13.5, "CCSD(T)": -14.8}, "spread_across_methods_in_powers_of_ten": 5.0, "in_ωB97M-V": {"set_by": "the products' parting", "ΔH_kJ_per_mol": 295, "log10_of_the_prefactor_of_exp(−ΔH/RT)_per_s": 20.1}}, "300 °C": {"log10_of_the_rate_per_s": {"ωB97M-V": -6.7, "PBE0-D3(BJ)": -5.2, "r²SCAN-D4": -4.5, "ωB97M(2)": -7.6, "CCSD(T)": -8.6}, "spread_across_methods_in_powers_of_ten": 4.1, "in_ωB97M-V": {"set_by": "the products' parting", "ΔH_kJ_per_mol": 295, "log10_of_the_prefactor_of_exp(−ΔH/RT)_per_s": 20.1}}, "400 °C": {"log10_of_the_rate_per_s": {"ωB97M-V": -2.7, "PBE0-D3(BJ)": -1.4, "r²SCAN-D4": -0.7, "ωB97M(2)": -3.4, "CCSD(T)": -4.3}, "spread_across_methods_in_powers_of_ten": 3.5, "in_ωB97M-V": {"set_by": "the products' parting", "ΔH_kJ_per_mol": 293, "log10_of_the_prefactor_of_exp(−ΔH/RT)_per_s": 20.1}}}, "species": [{"species": "Zn(NEtMe)2", "name": "bis(ethylmethylamido)zinc", "formula": "C6H16N2Zn", "spin": "singlet", "starts_relaxed": {"by the learned potential": 32, "by DFT, until clearly higher": 3}, "in_PBE0-D3(BJ)": {"bonds_to_the_centre": [{"ligand": "NEtMe", "count": 2, "distances_Å": {"Zn–N": 1.795}, "bond_order": 0.53, "relaxed_force_constant_N_per_m": 357, "ligand's_intrinsic_charge_e": -0.67}], "angles_degrees": {"N–Zn–N": [179]}, "centre's_charge_e": {"intrinsic": 1.34, "Bader": 1.06}, "dipole_moment_D": 0.23, "highest_filled_level_eV": -5.64, "orbital_gap_eV": 5.38, "zero_point_energy_kJ_per_mol": 575.3, "entropy_at_298_K_J_per_mol_K": 479, "strongest_harmonic_infrared_bands_[cm⁻¹,km/mol]": [[1219, 136], [1284, 142], [2937, 202], [2951, 496], [3095, 112]], "atoms_Å": "Zn 0.000 0.000 0.000; C -2.312 0.537 1.847; C -1.279 1.637 1.951; N -0.166 1.435 1.065; C 0.815 2.482 1.147; H -1.878 -0.435 2.101; H -2.718 0.476 0.833; H -3.146 0.714 2.528; H -0.931 1.706 2.996; H -1.763 2.605 1.736; H 0.387 3.465 0.893; H 1.241 2.573 2.159; H 1.645 2.303 0.460; C -1.052 -0.258 -2.806; C -0.294 -1.504 -2.403; N 0.202 -1.437 -1.056; C 0.914 -2.622 -0.661; H -0.411 0.627 -2.750; H -1.419 -0.334 -3.830; H -1.916 -0.097 -2.154; H -0.956 -2.379 -2.520; H 0.537 -1.664 -3.111; H 1.275 -2.543 0.367; H 0.279 -3.520 -0.716; H 1.790 -2.812 -1.301"}}, {"species": "Zn(NEtMe)", "name": "(ethylmethylamido)zinc", "formula": "C3H8NZn", "spin": "doublet", "⟨S²⟩_in_ωB97M-V": 0.756, "starts_relaxed": {"by the learned potential": 24, "by DFT, until clearly higher": 3}, "in_PBE0-D3(BJ)": {"bonds_to_the_centre": [{"ligand": "NEtMe", "count": 1, "distances_Å": {"Zn–N": 1.896}, "bond_order": 0.55, "relaxed_force_constant_N_per_m": 128, "ligand's_intrinsic_charge_e": -0.65}], "centre's_charge_e": {"intrinsic": 0.65, "Bader": 0.46}, "centre's_intrinsic_spin_population": 0.64, "dipole_moment_D": 0.45, "highest_filled_level_eV": -5.47, "orbital_gap_eV": 2.9, "zero_point_energy_kJ_per_mol": 285.2, "entropy_at_298_K_J_per_mol_K": 361, "strongest_harmonic_infrared_bands_[cm⁻¹,km/mol]": [[2932, 114], [2950, 114], [2961, 77], [2997, 48], [3098, 33]], "atoms_Å": "Zn 0.000 0.000 0.000; C -2.528 -1.767 -0.338; C -2.243 -0.918 -1.558; N -1.402 0.213 -1.259; C -1.121 1.004 -2.431; H -1.613 -2.231 0.046; H -2.964 -1.163 0.460; H -3.224 -2.574 -0.575; H -3.198 -0.538 -1.957; H -1.822 -1.551 -2.358; H -0.458 1.838 -2.190; H -2.052 1.435 -2.827; H -0.659 0.435 -3.254"}}, {"species": "NEtMe", "name": "ethylmethylaminyl radical", "formula": "C3H8N", "smiles": "CC[N]C", "spin": "doublet", "⟨S²⟩_in_ωB97M-V": 0.754}], "run_times": ["search over shapes, conformers and spins, with the learned potential OrbMol-v2, 3 runs (12 to 25 atoms): 22 to 89 s each on 4 vCPUs (AMD EPYC, Intel Xeon).", "PBE0-D3(BJ) relaxations and vibrations, in the DFT code (25 atoms): 481 s on 8 vCPUs (AMD EPYC).", "single points in four functionals, with PBE0's charges and bond orders, in the DFT code (25 atoms): 199 s on 8 vCPUs (AMD EPYC).", "PBE0-D3(BJ) relaxations and vibrations, in the DFT code, 2 runs (12 to 13 atoms): 32 to 238 s each on 4 vCPUs (AMD EPYC).", "single points in four functionals, with PBE0's charges and bond orders, in the DFT code, 2 runs (12 to 13 atoms): 47 to 114 s each on 4 vCPUs (AMD EPYC).", "CCSD(T) in a triple-zeta basis, and MP2 in a quadruple-zeta one, in the DFT code (25 atoms): 27 s on one H200.", "CCSD(T) in a triple-zeta basis, and MP2 in a quadruple-zeta one, in the DFT code (13 atoms): 487 s on 16 vCPUs (AMD EPYC).", "CCSD(T) in a triple-zeta basis, and MP2 in a quadruple-zeta one, in the DFT code (12 atoms): 94 s on 8 vCPUs (AMD EPYC).", "PBE0-D3(BJ) single points of the two unrelaxed fragments, in the DFT code (13 atoms): 12 s on 8 vCPUs (AMD EPYC)."]}